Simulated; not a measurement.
{"formula": "Hf2MoCo", "space_group": "P4/mmm", "property": "altermagnetism and spin splitting", "method": {"name": "r²SCAN", "program": "dft", "known_error": "Its classing of a given order agreed with a second analysis for all 137 antiferromagnets in our tests, so it is as sure as the calculated order and structure."}, "notes": ["The values leave out spin–orbit coupling.", "The remaining notes are on the crystal's structure and ground state.", "r²SCAN puts the magnetic metals Cr, Fe and Co too low in energy beside many of their compounds, so one that has been made can seem unstable, most of all where that element is among its competing phases.", "r²SCAN can give a metal moments that are too large, or that the real one lacks, and can choose the wrong order."], "structure": {"cell": {"a": 3.245, "c": 6.473}, "sites": [["Hf", "2g", 0, 0, 0.2558], ["Mo", "1c", 0.5, 0.5, 0], ["Co", "1d", 0.5, 0.5, 0.5]], "relaxed_in": "r²SCAN", "starting_structure": "a calculated one from the Alexandria database"}, "values": {"is_altermagnet": false, "largest_spin_moment_within_a_sphere_μB": 1.28}, "ground_state": {"method": "r²SCAN", "program": "dft", "energy_above_hull_meV_per_atom": 89, "magnetic_order": "antiferromagnetic"}, "notes_on_the_results": {"notes": ["In the calculated order, spins are parallel out to 4.59 Å, and opposed in all of the Co–Co pairs at 6.47 Å and in none at 6.49 Å. The real crystal's pattern can be another.", "It isn't an altermagnet, since a translation takes one spin's atoms to the other's, which makes the two spins' bands the same at every k-point. None of the orders that were searched is one."]}}